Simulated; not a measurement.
{"material": "amorphous Hf₀.₉La₀.₁O₁.₉₅ on GaAs", "family": "amorphous insulators on silicon, germanium and other cubic channels", "design": {"channel": "GaAs", "host": "Hf", "guest": "La", "share": 0.1, "nitrogen": 0}, "what": "one cell of amorphous Hf₀.₉La₀.₁O₁.₉₅", "formula": "Hf32La4O70", "method": "Quenched from the melt with the learned potential PET-MAD, which also gave the vibrations, and relaxed with its cell in r²SCAN (our DFT code). The gap with vibrations is from one snapshot, so its difference from the gap at rest is noisy. A gap is at Γ. It passes over one filled level for every 20 anions, and up to as many empty ones that are spread over fewer than ten atoms. The optical permittivity is from r²SCAN in VASP.", "check_against_measurements": {"summary": "This method failed its check, against internal photoemission from one group on 12 channels and photoemission from seven groups on silicon. Between channels, a change in the insulator's conduction edge over the channel's valence edge was 0.68 eV off (root mean square), where 0.5 was allowed and predicting no change gives 0.70. A change of insulator was 0.69 eV off for electrons, against 0.64, and 0.87 for holes, against 0.92. Without silica, both were about twice as far off as predicting no change. Against internal photoemission, the conduction edges of insulators other than silica lay 0.5 eV too low on silicon, on average, and 0.5 eV too high on germanium. Barriers for holes were 0.7 eV too high on average, and Al₂O₃'s and HfO₂'s on silicon 0.9 to 2.3 eV too high. Nine of the alloy channels weren't compared, SiGe among them. The channel's gap, which the barrier for electrons subtracts, is unchecked, as are the density, the permittivity and the bonds.", "properties": {}}, "caveats": ["By our own rule, a cell is partly crystallised if its cations' strongest Bragg peak is over half a perfect crystal's. Glassy ones have 0.15 to 0.4 of it, and some lie between.", "The hybrid's gaps of these glasses can miss those of real films by about 2 eV either way. Silica's is 9.9 eV against a measured 8.9 (Afanas'ev and Stesmans, 2000)."], "quench_ps": 13.8, "partly_crystallised": false, "density_g_cm3": 8.746, "optical_permittivity_zz": 4.261, "gap_ev": {"r2scan": 4.603, "hse06": 5.749, "dielectric_dependent_pbe0": 6.36, "dielectric_dependent_pbe0_with_vibrations": 5.983}, "cations": {"Hf": {"anions_around": 6.375, "median_bond_angstrom": 2.102}, "La": {"anions_around": 7.5, "median_bond_angstrom": 2.499}}, "largest_force_left_ev_angstrom": 0.026, "structure_from_learned_potential": {"lattice_angstrom": [[11.201, 0.0, 0.0], [0.0, 11.201, 0.0], [0.0, 0.0, 11.201]], "sites_fractional": [["O", 0.4839, 0.0216, 0.3915], ["O", 0.4429, 0.9972, 0.0621], ["O", 0.9235, 0.8275, 0.7036], ["O", 0.5055, 0.0249, 0.7043], ["O", 0.9188, 0.6831, 0.1692], ["O", 0.4533, 0.8487, 0.5512], ["La", 0.987, 0.1496, 0.9706], ["La", 0.3335, 0.9492, 0.2366], ["Hf", 0.8468, 0.8663, 0.5354], ["O", 0.6403, 0.338, 0.383], ["Hf", 0.8442, 0.549, 0.4774], ["O", 0.078, 0.188, 0.6056], ["O", 0.6807, 0.8623, 0.1634], ["Hf", 0.1097, 0.4718, 0.9797], ["Hf", 0.693, 0.2491, 0.8701], ["O", 0.205, 0.8564, 0.0404], ["Hf", 0.5749, 0.7276, 0.1201], ["O", 0.0738, 0.6661, 0.9435], ["O", 0.1938, 0.0935, 0.0751], ["O", 0.4695, 0.5459, 0.156], ["Hf", 0.9023, 0.1525, 0.6076], ["Hf", 0.2725, 0.0001, 0.9421], ["Hf", 0.5373, 0.6872, 0.527], ["O", 0.5816, 0.8027, 0.9568], ["O", 0.4211, 0.1209, 0.8979], ["O", 0.7673, 0.0154, 0.6191], ["Hf", 0.0454, 0.6786, 0.7507], ["O", 0.671, 0.8432, 0.7707], ["O", 0.8871, 0.1755, 0.4278], ["O", 0.2479, 0.4192, 0.6216], ["Hf", 0.7818, 0.4697, 0.0305], ["O", 0.3745, 0.3921, 0.8322], ["O", 0.1432, 0.4255, 0.1657], ["O", 0.9517, 0.0509, 0.7677], ["La", 0.7941, 0.2628, 0.2521], ["O", 0.1143, 0.294, 0.9849], ["Hf", 0.1897, 0.1372, 0.4798], ["O", 0.5944, 0.1752, 0.5194], ["O", 0.8002, 0.3989, 0.5843], ["Hf", 0.4961, 0.2021, 0.3614], ["O", 0.6525, 0.5967, 0.0082], ["O", 0.5928, 0.1817, 0.2063], ["O", 0.374, 0.8658, 0.8624], ["Hf", 0.6433, 0.6725, 0.8382], ["Hf", 0.5772, 0.9869, 0.548], ["Hf", 0.6232, 0.3502, 0.5676], ["Hf", 0.534, 0.9572, 0.8711], ["O", 0.8517, 0.26, 0.7597], ["O", 0.9198, 0.4646, 0.3464], ["O", 0.9177, 0.8918, 0.9611], ["Hf", 0.8077, 0.7947, 0.26], ["O", 0.1777, 0.2824, 0.361], ["Hf", 0.3708, 0.5257, 0.7073], ["Hf", 0.2777, 0.8053, 0.5304], ["O", 0.1425, 0.8381, 0.8202], ["O", 0.8753, 0.719, 0.4262], ["O", 0.3484, 0.2155, 0.4985], ["O", 0.9541, 0.4866, 0.0735], ["O", 0.9466, 0.5774, 0.6221], ["O", 0.3574, 0.1643, 0.234], ["O", 0.9664, 0.905, 0.2038], ["O", 0.343, 0.319, 0.0742], ["Hf", 0.5785, 0.4973, 0.3031], ["Hf", 0.3168, 0.638, 0.2506], ["O", 0.705, 0.434, 0.1824], ["O", 0.6627, 0.5506, 0.4709], ["O", 0.6993, 0.0618, 0.8891], ["O", 0.4606, 0.6266, 0.3713], ["O", 0.1194, 0.7746, 0.606], ["O", 0.2231, 0.6216, 0.7727], ["Hf", 0.2735, 0.718, 0.9167], ["La", 0.3727, 0.2155, 0.7201], ["O", 0.4634, 0.4245, 0.5715], ["O", 0.8211, 0.6269, 0.8162], ["O", 0.1466, 0.6825, 0.1851], ["O", 0.0268, 0.476, 0.8179], ["O", 0.9852, 0.1671, 0.1945], ["O", 0.5891, 0.2763, 0.7295], ["Hf", 0.0325, 0.7954, 0.0718], ["O", 0.5647, 0.6098, 0.688], ["O", 0.4022, 0.7655, 0.1515], ["Hf", 0.2898, 0.4035, 0.451], ["O", 0.8195, 0.944, 0.3713], ["Hf", 0.4653, 0.1811, 0.0777], ["O", 0.6772, 0.6574, 0.2592], ["O", 0.1518, 0.034, 0.3398], ["O", 0.5614, 0.3137, 0.9875], ["O", 0.9906, 0.9878, 0.5279], ["O", 0.2708, 0.5551, 0.0155], ["Hf", 0.8684, 0.4561, 0.7465], ["Hf", 0.0417, 0.5469, 0.241], ["Hf", 0.4327, 0.4594, 0.9913], ["Hf", 0.9736, 0.0388, 0.3243], ["O", 0.4401, 0.6151, 0.8799], ["Hf", 0.8213, 0.9321, 0.8195], ["O", 0.2015, 0.537, 0.362], ["O", 0.2768, 0.7845, 0.3584], ["O", 0.3569, 0.6512, 0.5755], ["O", 0.7271, 0.4316, 0.8586], ["O", 0.427, 0.3823, 0.3321], ["O", 0.8126, 0.2815, 0.0187], ["Hf", 0.0969, 0.9559, 0.6948], ["O", 0.6697, 0.8195, 0.5178], ["Hf", 0.1969, 0.2509, 0.1721], ["O", 0.2388, 0.985, 0.5782], ["O", 0.1895, 0.0759, 0.8074]]}, "structure_after_r2scan": {"lattice_angstrom": [[10.839, -0.131, -0.184], [-0.131, 11.214, -0.062], [-0.184, -0.062, 11.545]], "sites_fractional": [["O", 0.4776, 0.0216, 0.3912], ["O", 0.4171, 0.0191, 0.0399], ["O", 0.9178, 0.8225, 0.6951], ["O", 0.5056, 0.027, 0.7033], ["O", 0.9133, 0.6766, 0.173], ["O", 0.4527, 0.8457, 0.5531], ["La", 0.9565, 0.1318, 0.9896], ["La", 0.3294, 0.9531, 0.2328], ["Hf", 0.8499, 0.866, 0.5316], ["O", 0.638, 0.3424, 0.3877], ["Hf", 0.8556, 0.5506, 0.4846], ["O", 0.0945, 0.1808, 0.6178], ["O", 0.6858, 0.8644, 0.1657], ["Hf", 0.0952, 0.4606, 0.9861], ["Hf", 0.6783, 0.2408, 0.8606], ["O", 0.2019, 0.8419, 0.0458], ["Hf", 0.5775, 0.7283, 0.1135], ["O", 0.0645, 0.6639, 0.9368], ["O", 0.1741, 0.0822, 0.0751], ["O", 0.4623, 0.5496, 0.1581], ["Hf", 0.9074, 0.1498, 0.6133], ["Hf", 0.253, 0.9838, 0.9487], ["Hf", 0.5344, 0.681, 0.5316], ["O", 0.6004, 0.8114, 0.9593], ["O", 0.5146, 0.1477, 0.9007], ["O", 0.7686, 0.0131, 0.6149], ["Hf", 0.0365, 0.6897, 0.7536], ["O", 0.6619, 0.8439, 0.7666], ["O", 0.9038, 0.1735, 0.4344], ["O", 0.2464, 0.4137, 0.6148], ["Hf", 0.7573, 0.4472, 0.0343], ["O", 0.381, 0.4006, 0.8274], ["O", 0.1433, 0.4212, 0.1676], ["O", 0.9625, 0.0478, 0.7665], ["La", 0.8043, 0.2734, 0.2733], ["O", 0.0972, 0.2835, 0.9987], ["Hf", 0.1907, 0.1427, 0.4794], ["O", 0.6027, 0.1749, 0.5156], ["O", 0.7998, 0.4035, 0.5844], ["Hf", 0.4963, 0.2017, 0.3598], ["O", 0.6458, 0.5908, 0.0046], ["O", 0.5987, 0.1836, 0.2125], ["O", 0.3768, 0.8651, 0.8709], ["Hf", 0.6413, 0.6752, 0.8406], ["Hf", 0.5757, 0.9886, 0.5498], ["Hf", 0.6193, 0.3535, 0.565], ["Hf", 0.5394, 0.9604, 0.8651], ["O", 0.8399, 0.2539, 0.7486], ["O", 0.9215, 0.4627, 0.3547], ["O", 0.9181, 0.8852, 0.9579], ["Hf", 0.809, 0.7905, 0.2644], ["O", 0.1777, 0.2804, 0.3593], ["Hf", 0.3596, 0.529, 0.7012], ["Hf", 0.2743, 0.8102, 0.5222], ["O", 0.1407, 0.8545, 0.8298], ["O", 0.8852, 0.7184, 0.4293], ["O", 0.3556, 0.2231, 0.5007], ["O", 0.9387, 0.4776, 0.078], ["O", 0.9588, 0.5742, 0.6308], ["O", 0.3582, 0.1658, 0.2258], ["O", 0.9688, 0.9, 0.2019], ["O", 0.3426, 0.3141, 0.0622], ["Hf", 0.5768, 0.5002, 0.3053], ["Hf", 0.3167, 0.6432, 0.2517], ["O", 0.7027, 0.4352, 0.194], ["O", 0.6702, 0.5603, 0.4702], ["O", 0.7284, 0.059, 0.8788], ["O", 0.4563, 0.6245, 0.3756], ["O", 0.126, 0.7888, 0.6183], ["O", 0.218, 0.6276, 0.7691], ["Hf", 0.2716, 0.7125, 0.9168], ["La", 0.3665, 0.2166, 0.7238], ["O", 0.4645, 0.4465, 0.5555], ["O", 0.8207, 0.6296, 0.8079], ["O", 0.1447, 0.6698, 0.1749], ["O", 0.0252, 0.4514, 0.8254], ["O", 0.9747, 0.1624, 0.2004], ["O", 0.5785, 0.2863, 0.7184], ["Hf", 0.0236, 0.7831, 0.0717], ["O", 0.5547, 0.612, 0.6938], ["O", 0.4078, 0.7722, 0.1572], ["Hf", 0.2923, 0.4096, 0.4459], ["O", 0.8214, 0.9402, 0.3713], ["Hf", 0.4786, 0.1939, 0.0764], ["O", 0.6713, 0.6603, 0.2572], ["O", 0.1558, 0.0306, 0.3448], ["O", 0.5735, 0.3428, 0.0022], ["O", 0.9969, 0.9874, 0.5331], ["O", 0.2628, 0.5476, 0.0034], ["Hf", 0.8656, 0.4509, 0.7488], ["Hf", 0.037, 0.5403, 0.2397], ["Hf", 0.4332, 0.468, 0.9885], ["Hf", 0.9745, 0.0344, 0.3221], ["O", 0.4404, 0.6263, 0.8882], ["Hf", 0.8272, 0.9249, 0.8122], ["O", 0.1975, 0.5399, 0.3586], ["O", 0.2711, 0.7892, 0.3526], ["O", 0.3435, 0.6524, 0.5703], ["O", 0.7284, 0.4249, 0.8576], ["O", 0.4218, 0.3796, 0.325], ["O", 0.7976, 0.2658, 0.0166], ["Hf", 0.1137, 0.9662, 0.6916], ["O", 0.6679, 0.8184, 0.515], ["Hf", 0.1953, 0.248, 0.1652], ["O", 0.2507, 0.9922, 0.5728], ["O", 0.2256, 0.0776, 0.8059]]}, "run_times": ["r²SCAN and HSE06 on the channel's crystal in our DFT code (8 atoms): 46 s on 16 vCPUs (Intel Xeon).", "melt, quench and vibrations of the glass with PET-MAD, 6 runs (106 atoms): 1,339 to 1,938 s each on 4 vCPUs (AMD EPYC).", "r²SCAN relaxation of the glass in our DFT code, 6 runs (106 atoms): 173 to 441 s each on 16 vCPUs (AMD EPYC, Intel Xeon).", "levels of the glass in our DFT code, once with HSE06 and twice with dielectric-dependent PBE0, 6 runs (106 atoms): 516 to 2,639 s each on 16 vCPUs (AMD EPYC, Intel Xeon).", "melt and quench of the insulator on the channel with PET-MAD, 10 runs (224 atoms): 978 to 1,154 s each on 16 vCPUs (AMD EPYC, Intel Xeon).", "r²SCAN relaxation of the stack in our DFT code, 10 runs (224 atoms): 276 to 639 s each on 16 vCPUs (AMD EPYC, Intel Xeon)."]}